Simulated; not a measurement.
{"material": "amorphous SiO₂/largely crystalline HfO₂ with an oxide layer of 50% Tc and 50% Y, at 3.6×10¹⁴ cations/cm²", "family": "thinner and thicker dipole layers between amorphous silica and largely crystalline hafnia", "design": {"dopant": "Tc", "codopant": "Y", "share": 50, "cations": 4}, "added_cations_1e14_per_cm2": {"Tc": 1.81, "Y": 1.81}, "method": "Learned potentials made this structure. NEP89 quenched the two films, and PET-MAD relaxed them, and then, with every mass set to 25 u, melted the middle of the stack at 5000 K, held it at 3200 K for 4.5 ps, cooled it to 1400 K in 9 ps and then to 100 K, and relaxed it. r²SCAN at 500 eV (PAW, Γ point, dipole correction) then relaxed it for up to 12 steps, towards 0.12 eV/Å. Atoms tagged 0 stayed where the potentials put them, and those tagged 2 moved as one body. The undoped stacks' and crystalline oxides' values were calculated beforehand in the DFT code, with the same PAW files. A threshold shift is the vacuum step of a blank, which is the same stack with a layer of HfO₂, less this stack's. In trials with Tc alone, at eight cations a cell, no chain of bonds joined the silica to the hafnia in 8 of 11 cells. The shift of such a cell is that of two separate faces with the oxide between them, and not of a bonded gate stack. The blank's layer has as many cations as this one. What HSE06 adds to the blank is taken from a blank with eight. No cell was tested for whether bonds still join the silica to the hafnia.", "check_against_measurements": "At this dose the method failed its check. With La, Al and Y, mean shifts from the blank were 0.165 V off, where predicting no shift gives 0.166, though the three came out in the measured order. From the stack with no layer, which wasn't the check's zero, they were 0.05 V off. The measured values were interpolated or scaled from other doses, and the other elements and quantities are unchecked at this one. No measured shift was compared for Tc. Measured with Y alone, in other stacks: −0.14 V for 0.1 nm of its oxide, and −0.22 V for 0.7 nm (Zheng et al., IEEE Transactions on Electron Devices, 2022).", "limits": "There is no silicon channel, gate metal or fixed charge, and the layer was put at the interface by hand. The potentials have no explicit long-range electrostatics. PET-MAD's energies favour large dipoles more than r²SCAN's do, so it probably exaggerates differences between layers. The slab's free faces can set its gap. The melt's height is fixed by an assumed volume for each oxide, which the added thickness mostly repeats.", "note": "This is one small glass. Its step scatters from glass to glass by 0.6 to 1.2 V, depending on the layer, so only the mean of many is a prediction. A state's shares are as the DFT code divides it among the atoms, and another division would give other shares.", "zero_of_the_shifts": "The blank only adds HfO₂ to HfO₂, which should shift nothing, yet its vacuum step lies 0.21 ± 0.05 V from that of the stack with no layer, for an unknown cause. So the zero of these shifts is unsure by about that much, and those from the blank were mostly more negative than the measured ones.", "threshold_shift_of_all_cells_V": {"mean": -0.266, "standard_error": 0.083, "cells": 114, "mean_from_the_stack_with_no_layer": -0.044}, "r2SCAN": {"vacuum_step_hafnia_less_silica_eV": -0.648, "slab_gap_eV": 0.747, "highest_filled_state_shares": {"Si": 0.0, "O": 0.95, "Hf": 0.05, "Y": 0.0, "Tc": 0.0}, "lowest_empty_state_shares": {"Si": 0.01, "O": 0.47, "Hf": 0.02, "Y": 0.0, "Tc": 0.51}, "threshold_shift_V": -1.31, "largest_force_left_eV_per_angstrom": 0.111, "dopants": {"Tc": {"effective_coordination_number": 4.46, "oxygen_bond_angstrom": 1.766, "share_of_its_oxygens_on_Si": 0.2, "share_of_its_oxygens_on_Hf": 0.5}, "Y": {"effective_coordination_number": 5.21, "oxygen_bond_angstrom": 2.248, "share_of_its_oxygens_on_Si": 0.3, "share_of_its_oxygens_on_Hf": 0.6}}, "Si_O_Si_bridges": 45, "oxygens_on_one_Si": 6, "O_O_bonds": 0}, "structure_from_the_learned_potentials": {"cell_angstrom": [10.5, 10.5, 29.0], "elements": "Si Si Si O Si O Si O O O O Si Si Si Si O O Si O Si Si O O Si O Si O O Si O O Si O Si O Si Si O Si Si Si O O O O O O O O Si O O O O Si O O O O O O O O O O O O O O O O O O Hf Hf O O O O O O O O O Hf O O O O O O O O Hf O O O Hf O Hf O O Hf O Hf Hf Hf O O O Hf O O Hf Hf O O Hf O O Hf Hf O O O Hf Hf O O Hf Hf O Hf O O O O Hf Hf O O Hf O O O O O O Y O O O O O Tc O Y Tc", "tags": "10111100011101110101110110100110100001000111000001010100100100000101011121111211211122212221211122121122112222222211222211212111121121211212122111111111111111", "positions_angstrom": [[2.799, 7.502, 12.444], [4.583, 10.281, 6.329], [4.614, 6.319, 10.652], [0.722, 0.415, 11.18], [9.371, 9.307, 13.673], [8.291, 3.985, 10.326], [7.96, 3.932, 8.715], [3.571, 0.845, 5.571], [2.392, 4.998, 7.833], [2.128, 3.402, 12.892], [5.841, 6.976, 9.842], [8.938, 6.2, 14.103], [2.43, 1.911, 6.088], [3.27, 2.218, 13.001], [4.257, 3.378, 10.486], [3.059, 0.618, 10.073], [4.439, 0.126, 7.932], [1.752, 4.486, 11.707], [9.932, 1.533, 7.588], [9.203, 4.986, 11.247], [9.789, 10.225, 10.908], [4.345, 7.077, 12.047], [4.771, 2.489, 9.11], [2.251, 10.427, 11.307], [5.069, 4.75, 10.708], [3.667, 1.329, 8.734], [3.254, 6.481, 9.808], [2.744, 3.464, 5.66], [8.448, 7.494, 6.886], [9.472, 7.683, 13.643], [2.747, 0.652, 12.717], [3.612, 7.319, 6.616], [2.007, 6.039, 12.21], [7.721, 10.218, 6.148], [0.664, 5.128, 5.967], [2.115, 6.365, 8.665], [6.062, 6.389, 8.355], [9.137, 9.859, 17.128], [2.249, 4.91, 6.208], [8.604, 1.15, 8.441], [9.87, 1.815, 5.984], [2.681, 3.88, 10.471], [10.191, 8.793, 10.299], [8.997, 6.444, 10.536], [9.361, 3.34, 5.646], [0.924, 1.578, 5.519], [7.606, 2.42, 8.256], [9.434, 7.773, 8.164], [8.337, 8.736, 5.846], [9.929, 7.376, 9.62], [4.711, 6.505, 7.494], [4.397, 2.483, 11.852], [7.852, 10.403, 7.76], [8.932, 9.932, 12.236], [9.651, 4.77, 6.39], [9.295, 4.494, 7.962], [0.739, 6.469, 9.428], [6.132, 10.405, 5.802], [3.072, 6.178, 5.56], [8.821, 5.204, 12.802], [4.128, 8.732, 6.03], [7.008, 7.414, 7.58], [8.808, 6.131, 6.056], [6.715, 4.896, 8.344], [2.352, 7.602, 7.626], [0.194, 10.007, 14.183], [8.712, 0.802, 5.404], [2.412, 8.815, 11.48], [2.51, 1.845, 7.715], [8.954, 0.724, 9.95], [7.402, 6.453, 14.571], [0.213, 4.377, 11.251], [8.697, 1.612, 23.522], [3.022, 6.67, 19.476], [5.599, 1.528, 18.208], [7.398, 5.157, 19.744], [4.375, 6.874, 17.802], [8.667, 3.363, 21.568], [1.546, 1.622, 16.25], [2.101, 5.055, 20.009], [1.012, 8.598, 23.596], [9.653, 3.429, 17.639], [9.85, 5.12, 19.837], [9.76, 5.55, 15.305], [4.821, 5.1, 22.052], [8.7, 8.604, 23.532], [8.664, 10.352, 21.576], [6.873, 7.242, 18.574], [5.941, 3.354, 21.756], [3.451, 1.605, 23.534], [8.67, 6.862, 21.566], [4.624, 1.584, 19.922], [0.697, 6.857, 21.767], [6.019, 5.307, 18.387], [2.053, 1.722, 19.628], [9.874, 8.396, 19.84], [3.452, 8.596, 23.522], [7.411, 6.854, 23.148], [6.753, 10.298, 18.325], [10.077, 5.108, 22.053], [6.811, 3.056, 18.568], [1.689, 3.606, 17.913], [7.405, 3.358, 23.148], [3.418, 6.834, 21.574], [8.698, 6.81, 19.472], [2.89, 10.33, 19.497], [10.077, 8.603, 22.065], [3.411, 10.357, 21.577], [3.412, 3.345, 21.568], [3.45, 5.091, 23.528], [10.077, 1.606, 22.06], [1.01, 1.606, 23.59], [1.007, 5.106, 23.586], [7.408, 10.356, 23.156], [5.481, 8.681, 18.218], [4.231, 4.803, 15.633], [0.689, 3.356, 21.77], [2.162, 10.352, 23.166], [6.261, 8.601, 23.58], [0.69, 10.353, 21.782], [8.634, 3.468, 19.44], [3.094, 3.448, 19.498], [6.256, 5.105, 23.578], [9.646, 6.862, 17.675], [8.697, 5.112, 23.519], [0.576, 8.412, 18.078], [2.824, 3.256, 16.103], [2.053, 8.449, 19.53], [4.13, 10.337, 17.882], [2.16, 6.848, 23.159], [0.174, 5.143, 17.065], [4.547, 8.634, 19.952], [4.82, 1.605, 22.058], [1.751, 8.658, 16.406], [6.258, 1.611, 23.581], [9.807, 1.851, 19.785], [6.609, 4.992, 16.481], [4.828, 8.6, 22.056], [0.594, 1.84, 18.164], [5.936, 10.355, 21.772], [1.641, 6.521, 17.853], [2.161, 3.352, 23.157], [5.943, 6.85, 21.757], [4.596, 5.034, 19.784], [4.958, 7.063, 14.829], [5.858, 4.581, 13.574], [3.629, 2.103, 14.561], [1.704, 4.887, 15.715], [2.881, 6.797, 15.86], [6.914, 1.206, 16.25], [1.079, 10.386, 18.354], [2.62, 8.012, 13.949], [8.134, 9.8, 14.66], [6.368, 8.854, 16.265], [5.801, 5.553, 14.938], [4.179, 2.972, 17.651], [2.035, 10.268, 15.021], [7.604, 10.117, 16.377]]}, "structure_after_r2SCAN": {"cell_angstrom": [10.5, 10.5, 29.0], "elements": "Si Si Si O Si O Si O O O O Si Si Si Si O O Si O Si Si O O Si O Si O O Si O O Si O Si O Si Si O Si Si Si O O O O O O O O Si O O O O Si O O O O O O O O O O O O O O O O O O Hf Hf O O O O O O O O O Hf O O O O O O O O Hf O O O Hf O Hf O O Hf O Hf Hf Hf O O O Hf O O Hf Hf O O Hf O O Hf Hf O O O Hf Hf O O Hf Hf O Hf O O O O Hf Hf O O Hf O O O O O O Y O O O O O Tc O Y Tc", "tags": "10111100011101110101110110100110100001000111000001010100100100000101011121111211211122212221211122121122112222222211222211212111121121211212122111111111111111", "positions_angstrom": [[2.775, 7.487, 12.406], [4.583, 10.281, 6.329], [4.609, 6.315, 10.646], [0.712, 0.402, 11.187], [9.315, 9.244, 13.619], [8.284, 3.974, 10.318], [7.96, 3.932, 8.715], [3.571, 0.845, 5.571], [2.392, 4.998, 7.833], [2.117, 3.361, 12.881], [5.837, 6.976, 9.84], [8.826, 6.14, 14.091], [2.43, 1.911, 6.088], [3.264, 2.176, 12.986], [4.244, 3.37, 10.484], [3.044, 0.61, 10.058], [4.439, 0.126, 7.932], [1.739, 4.455, 11.705], [9.932, 1.533, 7.588], [9.184, 4.974, 11.242], [9.794, 10.205, 10.881], [4.329, 7.073, 12.038], [4.771, 2.489, 9.11], [2.243, 10.408, 11.286], [5.052, 4.744, 10.697], [3.667, 1.329, 8.734], [3.247, 6.482, 9.809], [2.744, 3.464, 5.66], [8.448, 7.494, 6.886], [9.381, 7.626, 13.652], [2.739, 0.619, 12.695], [3.612, 7.319, 6.616], [2.002, 6.01, 12.194], [7.721, 10.218, 6.148], [0.664, 5.128, 5.967], [2.115, 6.365, 8.665], [6.062, 6.389, 8.355], [8.965, 9.864, 17.002], [2.249, 4.91, 6.208], [8.604, 1.15, 8.441], [9.87, 1.815, 5.984], [2.665, 3.862, 10.465], [10.23, 8.786, 10.27], [9.002, 6.44, 10.536], [9.361, 3.34, 5.646], [0.924, 1.578, 5.519], [7.606, 2.42, 8.256], [9.434, 7.773, 8.164], [8.337, 8.736, 5.846], [9.936, 7.366, 9.614], [4.711, 6.505, 7.494], [4.387, 2.468, 11.842], [7.852, 10.403, 7.76], [8.907, 9.858, 12.178], [9.651, 4.77, 6.39], [9.295, 4.494, 7.962], [0.737, 6.449, 9.42], [6.132, 10.405, 5.802], [3.072, 6.178, 5.56], [8.737, 5.17, 12.777], [4.128, 8.732, 6.03], [7.008, 7.414, 7.58], [8.808, 6.131, 6.056], [6.715, 4.896, 8.344], [2.352, 7.602, 7.626], [0.105, 9.953, 14.176], [8.712, 0.802, 5.404], [2.403, 8.795, 11.43], [2.51, 1.845, 7.715], [8.96, 0.718, 9.944], [7.282, 6.418, 14.52], [0.192, 4.366, 11.272], [8.628, 1.513, 23.434], [2.943, 6.568, 19.408], [5.489, 1.453, 18.104], [7.316, 5.061, 19.628], [4.283, 6.789, 17.717], [8.597, 3.264, 21.479], [1.475, 1.545, 16.183], [2.023, 4.96, 19.944], [0.943, 8.499, 23.507], [9.561, 3.315, 17.562], [9.766, 5.025, 19.716], [9.605, 5.464, 15.296], [4.752, 5.001, 21.964], [8.631, 8.505, 23.443], [8.595, 10.252, 21.487], [6.782, 7.163, 18.484], [5.872, 3.254, 21.667], [3.382, 1.505, 23.446], [8.6, 6.763, 21.478], [4.547, 1.47, 19.818], [0.627, 6.757, 21.678], [5.928, 5.227, 18.295], [1.976, 1.625, 19.551], [9.79, 8.307, 19.76], [3.383, 8.496, 23.434], [7.341, 6.754, 23.06], [6.65, 10.209, 18.176], [10.007, 5.009, 21.965], [6.729, 2.932, 18.49], [1.6, 3.526, 17.852], [7.336, 3.259, 23.06], [3.348, 6.734, 21.486], [8.604, 6.724, 19.39], [2.816, 10.244, 19.421], [10.008, 8.504, 21.976], [3.342, 10.258, 21.489], [3.343, 3.245, 21.48], [3.381, 4.992, 23.44], [10.008, 1.506, 21.972], [0.941, 1.507, 23.502], [0.938, 5.007, 23.498], [7.339, 10.256, 23.068], [5.376, 8.582, 18.125], [4.11, 4.738, 15.533], [0.62, 3.256, 21.681], [2.092, 10.252, 23.077], [6.192, 8.502, 23.491], [0.621, 10.254, 21.694], [8.545, 3.364, 19.359], [3.01, 3.358, 19.426], [6.186, 5.005, 23.489], [9.564, 6.8, 17.607], [8.628, 5.013, 23.43], [0.521, 8.305, 18.052], [2.717, 3.195, 16.036], [1.987, 8.359, 19.482], [4.023, 10.238, 17.77], [2.091, 6.748, 23.07], [0.072, 5.048, 17.039], [4.487, 8.558, 19.854], [4.751, 1.506, 21.969], [1.661, 8.563, 16.351], [6.189, 1.512, 23.493], [9.729, 1.752, 19.703], [6.491, 4.875, 16.385], [4.759, 8.5, 21.967], [0.516, 1.746, 18.104], [5.867, 10.255, 21.683], [1.56, 6.426, 17.799], [2.092, 3.252, 23.068], [5.873, 6.751, 21.669], [4.513, 4.942, 19.687], [4.841, 7.023, 14.81], [5.736, 4.577, 13.483], [3.619, 2.054, 14.542], [1.571, 4.808, 15.663], [2.759, 6.716, 15.79], [6.765, 1.148, 16.126], [1.004, 10.288, 18.269], [2.55, 8.0, 13.901], [8.025, 9.773, 14.545], [6.27, 8.77, 16.151], [5.682, 5.511, 14.873], [4.092, 2.896, 17.561], [1.977, 10.189, 15.007], [7.445, 10.064, 16.234]]}, "run_times": ["melt and quench of 2 cells with the learned potential PET-MAD, 64 runs (158 atoms): 2,080 to 5,128 s each on 4 vCPUs (AMD EPYC, Intel Xeon).", "r²SCAN relaxation, 128 runs (158 atoms): 125 to 677 s each on 16 vCPUs (AMD EPYC, Intel Xeon).", "HSE06 single point, 3 runs (158 atoms): 720 to 1,061 s each on 16 vCPUs (AMD EPYC)."]}